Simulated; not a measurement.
{"formula": "Zr4Ir3", "space_group": "R-3m", "property": "optical response and colour of a metal", "method": {"name": "r²SCAN", "program": "dft", "known_error": "In our tests on 21 metals, its reflectance near 633 nm missed the measured one by 4 percentage points in the median, but by 19 to 28 in copper, TiN and AuAl₂, and in an earlier test by 38 in VN."}, "notes": ["The spectrum is that of independent particles, without local fields or spin–orbit coupling. The free electrons' damping isn't calculated, but taken as 0.1 eV. The transitions between bands are smeared by 0.1 eV, and their lifetimes, which would smooth peaks and dips, are left out.", "A reflectance is a flat surface's at normal incidence, and the colour is that of its mirror reflection in daylight. They and ε are means over polarisations. The film is free-standing and has that mean ε, and the sunlight is AM1.5G. The sphere is far smaller than the wavelength, and a value for a range is a mean over photon energy. The dip is the lowest clear local minimum from 390 to 750 nm, and its place is only rough.", "The lowest plasmon is taken as the first energy at which ε₁ rises through zero with an ε₂ under 2, or under 5 if that zero is sharp. The strongest peak of energy loss can lie far higher. Over 8 eV ε₁ often grazes zero, so the plasmon can be many eV wide, and another zero could have counted. Its energy hasn't been tested against measurement."], "structure": {"cell": {"a": 4.604, "c": 22.404}, "sites": [["Zr", "6c", 0, 0, 0.1278], ["Zr", "6c", 0, 0, 0.3785], ["Ir", "3a", 0, 0, 0], ["Ir", "6c", 0, 0, 0.2514]], "relaxed_in": "r²SCAN", "starting_structure": "a calculated one from the Alexandria database"}, "values": {"unscreened_plasma_energy_of_free_electrons_eV": 4.42, "polarisation_of_plasmon_and_onset": "none, as they are those of the mean ε", "lowest_plasmon_eV": 13.24, "interband_onset_eV": null, "reflectance_percent": {"450 nm": 40, "550 nm": 48, "633 nm": 52, "650 nm": 52}, "permittivity_at_633_nm": {"ε1": 1.2, "ε2": 19}, "dip_in_reflectance": {"wavelength_nm": 430, "reflectance_percent": 38}, "interband_ε2": {"0.5 eV": 33, "0.75 eV": 29, "1 eV": 26, "1.25 eV": 22, "1.5 eV": 24, "2 eV": 19, "3 eV": 12, "5 eV": 15}, "colour_CIELAB": {"L*": 75, "a*": 2, "b*": 9, "C*": 9}, "sunlight_absorbed_by_an_opaque_piece_percent": 46, "daylight_through_a_10_nm_film_percent": 28, "width_of_hyperbolic_range_eV": 0.0, "absorption_of_a_small_sphere_in_water_um2_per_um3": {"400 to 700 nm": 14, "700 to 1350 nm": 5.7}, "mean_interband_ε2_from_800_to_2500_nm": 26}, "ground_state": {"method": "r²SCAN", "program": "dft", "energy_above_hull_meV_per_atom": 66, "magnetic_order": "none"}, "notes_on_the_results": {"notes": ["The free electrons' plasma energy is 4.42 eV (4.4 across c and 4.5 along c). The mean ε₁ first rises through zero at 1.18 eV, but with an ε₂ of 24 that is too damped to count as a plasmon. The lowest zero that is sharp, or has little loss, is the plasmon at 13.24 eV.", "Up to 8 eV, the mean ε₂ of the transitions between bands has a local peak of 19 at 4.6 eV. It is already over 1 at 0.3 eV, the lowest energy that is looked at, so no onset is given. A clear window, in which it stays under 1 just above the plasmon, is looked for only where the plasmon lies under 5 eV.", "At 633 nm, by axis, ε is 3.0 + 19i across c and −2.4 + 19i along c. Depending on the polarisation, it reflects 51% across c and 55% along c, a contrast of 5 points by the unrounded values.", "Between 0.5 and 5 eV, a small sphere of it in water absorbs with its most prominent peak at 2.76 eV, where its cross-section for each volume is 18 μm² per μm³ and ε is 3.8 + 9.9i for the polarisation that absorbs most. By 5 eV that cross-section has risen further, to 36. The sphere's plasmon needs ε₁ near −3.5 and a small ε₂.", "From 1.69 eV to 2.32 eV, ε₁ is negative for one polarisation and positive for another, and that is the widest of several such stretches. But to count as hyperbolic it has to be larger in size than ε₂ in both, and no such range is 0.05 eV wide. Within that stretch it comes nearest at 2.00 eV, where ε is 2.8 + 19i across c and −2.3 + 18i along c."]}, "run_times": {"this_property": ["r²SCAN single point with independent-particle optics (7 atoms, 500 k-points, 125 bands, k·p interpolation between the k-points): 47 s on 4 vCPUs (AMD EPYC)."]}}